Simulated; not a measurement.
{"formula": "Zr4In2N", "space_group": "I4_1/amd", "property": "optical response and colour of a metal", "method": {"name": "r²SCAN", "program": "dft", "known_error": "In our tests on 21 metals, its reflectance near 633 nm missed the measured one by 4 percentage points in the median, but by 19 to 28 in copper, TiN and AuAl₂, and in an earlier test by 38 in VN."}, "notes": ["The spectrum is that of independent particles, without local fields or spin–orbit coupling. The free electrons' damping isn't calculated, but taken as 0.1 eV. The transitions between bands are smeared by 0.1 eV, and their lifetimes, which would smooth peaks and dips, are left out.", "A reflectance is a flat surface's at normal incidence, and the colour is that of its mirror reflection in daylight. They and ε are means over polarisations. The film is free-standing and has that mean ε, and the sunlight is AM1.5G. The sphere is far smaller than the wavelength, and a value for a range is a mean over photon energy. The dip is the lowest clear local minimum from 390 to 750 nm, and its place is only rough.", "The lowest plasmon is taken as the first energy at which ε₁ rises through zero with an ε₂ under 2, or under 5 if that zero is sharp. The strongest peak of energy loss can lie far higher. Over 8 eV ε₁ often grazes zero, so the plasmon can be many eV wide, and another zero could have counted. Its energy hasn't been tested against measurement."], "values": {"unscreened_plasma_energy_of_free_electrons_eV": 1.91, "least_unscreened_plasma_energy_over_polarisations_eV": 1.81, "polarisation_of_plasmon_and_onset": "along c", "lowest_plasmon_eV": 14.92, "interband_onset_eV": null, "reflectance_percent": {"450 nm": 49, "550 nm": 54, "633 nm": 53, "650 nm": 52}, "permittivity_at_633_nm": {"ε1": 6.5, "ε2": 24}, "dip_in_reflectance": {"wavelength_nm": 450, "reflectance_percent": 49}, "interband_ε2": {"0.5 eV": 47, "0.75 eV": 40, "1 eV": 31, "1.25 eV": 30, "1.5 eV": 24, "2 eV": 24, "3 eV": 17, "5 eV": 8.3}, "colour_CIELAB": {"L*": 78, "a*": -1, "b*": 3, "C*": 3}, "sunlight_absorbed_by_an_opaque_piece_percent": 45, "daylight_through_a_10_nm_film_percent": 20, "width_of_hyperbolic_range_eV": 0.0, "absorption_of_a_small_sphere_in_water_um2_per_um3": {"400 to 700 nm": 13, "700 to 1350 nm": 4.5}, "mean_interband_ε2_from_800_to_2500_nm": 33}, "structure": {"origin_choice": 2, "cell": {"a": 4.411, "c": 28.132}, "sites": [["Zr", "8e", 0, 0.25, 0.1235], ["Zr", "8e", 0, 0.25, 0.792], ["In", "8e", 0, 0.25, 0.294], ["N", "4a", 0, 0.75, 0.125]], "relaxed_in": "r²SCAN", "starting_structure": "a calculated one, made by putting other elements into a structure from the Materials Project or the Crystallography Open Database and relaxing it with the learned potential PET-OMat"}, "ground_state": {"method": "r²SCAN", "program": "dft", "energy_above_hull_meV_per_atom": 52, "magnetic_order": "none"}, "notes_on_the_results": {"notes": ["The free electrons' plasma energy is 1.91 eV (1.8 across c and 2.1 along c). The plasmon is given for light polarised along c, where the crystal conducts best. That polarisation's ε₁ first rises through zero at 0.55 eV, but with an ε₂ of 48 that is too damped to count as a plasmon. The lowest zero that is sharp, or has little loss, is the plasmon at 14.92 eV.", "Up to 8 eV, the mean ε₂ of the transitions between bands has a local peak of 10 at 5.4 eV. For light polarised along c, the ε₂ of the transitions between bands is already over 1 at 0.3 eV, the lowest energy that is looked at, so no onset is given. A clear window, in which it stays under 1 just above the plasmon, is looked for only where the plasmon lies under 5 eV.", "The absorption of a small sphere of it in water has no strong, clear peak between 0.5 and 5 eV, but rises to 50 μm² per μm³ by 5 eV. The sphere's plasmon needs ε₁ near −3.5 and a small ε₂.", "From 2.46 eV to 2.90 eV, ε₁ is negative for one polarisation and positive for another, and that is the widest of several such stretches. But to count as hyperbolic it has to be larger in size than ε₂ in both, and no such range is 0.05 eV wide. Within that stretch it comes nearest at 2.87 eV, where ε is 1.6 + 19i across c and −1.3 + 17i along c."]}, "run_times": {"this_property": ["r²SCAN single point with independent-particle optics (14 atoms, 200 k-points, 119 empty bands): 58 min on 4 vCPUs (AMD EPYC)."]}}